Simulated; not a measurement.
{"step": "COOH* → CO2* + H*", "face": "CoAl(110)", "about": "Part of a network of reactions for the thermal atomic layer deposition of CoAl on itself. The slab was cut from the crystal at rev-vdW-DF2's lattice (a = 2.839 Å), and is 6.2 Å thick, with its lowest 50% of atoms held and Al and Co outermost. It's the face that NiAl and RhAl have lowest in rev-vdW-DF2, and its surface energy is 5% above that of CoAl's own lowest, (210), at the middle of the film's range of chemical potentials. In rev-vdW-DF2's tests of this slab with Cl, CO and an adatom, a finer k-mesh than the energies' moved an energy of adsorption by up to 0.02 eV (0.8%), a wider cell (where the site was the same) by 0.006 eV (0.3%), and more held layers by 0.04 eV (1.9%), where the percentages are of those energies' mean size. The clean slab has no moment in rev-vdW-DF2, but r²SCAN+rVV10 has a magnetic state that is 41 meV an atom lower, which isn't used.", "method": "Plane-wave PAW DFT in our DFT code. rev-vdW-DF2 made the structures and vibrations, from starts that learned potentials proposed, and r²SCAN+rVV10, optB88-vdW and RPBE are single points on those structures. optB88-vdW is close kin to rev-vdW-DF2, so their agreement shows little, and RPBE has no dispersion, so it binds large fragments too weakly. A star marks what is adsorbed. Each fragment is alone in its cell on a clean face, where a film that grows is crowded and rough. Energies are electronic, with no zero-point energy unless they say so. The slab is Al32Co32, with its lowest 32 atoms held, in a cell of 0.91 nm² by 22.5 Å, with a dipole correction. Its k-mesh is 2×2 shifted for structures and 3×3 shifted for energies, which are extrapolated from a Gaussian smearing of 0.2 eV. Each energy had a search for lower electronic states. rev-vdW-DF2's also tested for a magnet, and the other methods have spin only where it found one. Wavenumbers are with the slab held still, so by the reduced mass the stretch of a bond to one of its atoms is too low, by up to about half where that atom is much the lighter. Reactants and products are each at their lowest found, and apart, from runs that aren't among those timed here. Atoms count as bonded within 1.22 times the sum of their covalent radii plus 0.1 Å, and hollows of different stacking aren't told apart.", "search": "The learned potential PET-MAD began 18 scans and 40 guesses with the bonds half made, and refined the lowest, which it also tried at 24 other places. Another learned potential climbed from 32 copies of the lowest tops. DFT tried 4 of the lowest paths, and a lower one may exist. Moves between sites and conformers are taken to be faster than the step. One calculator jumped between all these structures, which is the likely cause of any warning on its trajectory's energy.", "known_errors": ["Against 15 barriers of small molecules on Ru, Rh, Ir and NiAl, derived from measurements (three are those of functionals that match molecular beams, one of them RPBE), the mean absolute error was 0.41 eV (46% of the mean size) in rev-vdW-DF2, 0.50 (55%) in r²SCAN+rVV10, 0.35 (39%) in optB88-vdW and 0.16 (18%) in RPBE. On average rev-vdW-DF2 put the 7 from the gas 0.56 eV (77%) too low, the 5 splittings on the surface 0.29 eV (31%) too low and the 3 recombinations 0.28 eV (22%) too high. In rev-vdW-DF2, 29 differences between them of over 0.2 eV (0.87 on average) were 58% off, and 86% had the right sign. So rev-vdW-DF2 missed our pass mark (0.2 eV and 25%, with differences under 50% off and 85% right in sign). RPBE met it. Trends between faces are barely tested. No measured case had a halogen, a precursor or a large ligand, or was on Mo or a silicide.", "A random 162 steps were searched again on PET-MAD alone, about three times as hard and from another seed. In rev-vdW-DF2 its top was over 0.1 eV lower (about 14% of a typical barrier) in 24, and that much higher in 11. Only 10 of the lower ones were converged saddles that lead to the products, and those were at most 0.5 eV lower.", "As a test of the program alone, VASP made r²SCAN+rVV10 single points on the same structures for 1099 steps of smaller fragments without spin. Its barriers differed from our DFT code's by a mean 0.004 eV (0.6% of their mean size), and by at most 0.03."], "outcome": "The top is a saddle that was converged on DFT's forces, with a negative curvature along its mode. DFT relaxations from its two sides gave the structures before and after it. Those could stop at 0.05 eV/Å, so either may be a shelf and no true minimum.", "top_above_the_reactants_eV": {"rev-vdW-DF2": 1.05, "r²SCAN+rVV10": 1.36, "optB88-vdW": 1.04, "RPBE": 1.03, "range": "0.33 eV, 29% of their mean size (0.32 eV without RPBE)"}, "reaction_energy_eV": {"rev-vdW-DF2": -0.52, "r²SCAN+rVV10": -0.42, "optB88-vdW": -0.55, "RPBE": -0.37, "range": "0.18 eV, 39% of their mean size (0.13 eV without RPBE)", "signs": "agree"}, "rates": {"about": "By transition-state theory, at kT/h over the highest in free energy of the top and the two sides, with no tunnelling, diffusion or count of equivalent paths. Where two fragments meet, a constant is per site, and is to be multiplied by both coverages. The adsorbate's atoms vibrate harmonically on a rigid slab, with imaginary modes and those under 50 cm⁻¹ raised to that, which understates the entropy of what is loosely bound.", "°C": [200, 300, 400], "forward": {"rev-vdW-DF2_zero_point_change_to_the_top_eV": -0.23, "rev-vdW-DF2_prefactor_over_the_top_at_300_°C_per_s": "9.5e+12", "log10_rate_constant_per_s": {"rev-vdW-DF2": [4.1, 5.7, 6.8], "r²SCAN+rVV10": [0.8, 3.0, 4.6], "optB88-vdW": [4.2, 5.8, 7.0], "RPBE": [4.4, 5.9, 7.1], "range": [3.6, 2.9, 2.5], "range_without_RPBE": [3.4, 2.8, 2.4]}}, "backward": {"rev-vdW-DF2_zero_point_change_to_the_top_eV": -0.06, "rev-vdW-DF2_prefactor_over_the_top_at_300_°C_per_s": "1.9e+13", "log10_rate_constant_per_s": {"rev-vdW-DF2": [-3.0, -0.1, 1.9], "r²SCAN+rVV10": [-5.1, -1.8, 0.5], "optB88-vdW": [-3.1, -0.2, 1.8], "RPBE": [-1.1, 1.5, 3.3], "range": [4.0, 3.3, 2.8], "range_without_RPBE": [2.1, 1.7, 1.4]}}}, "in_rev-vdW-DF2": {"apart": {"COOH*": "O to 1 Al and 1 Co; C to 1 Al and 1 Co", "H*": "H to 2 Co", "CO2*": "O to 1 Al and 1 Co; C to 2 Al and 2 Co; O to 1 Al"}, "along_the_path": {"before": {"eV_against_the_top_on_the_structures_mesh": -0.99, "parting_O3–H4_Å": 0.98, "bonded": "O to 1 Al; C to 1 Al and 1 Co"}, "top": {"eV_against_the_top_on_the_structures_mesh": 0.0, "parting_O3–H4_Å": 1.44, "bonded": "O to 1 Al; C to 1 Al and 1 Co; H to 1 Co"}, "after": {"eV_against_the_top_on_the_structures_mesh": -1.23, "parting_O3–H4_Å": 2.82, "bonded": "O to 1 Al and 1 Co; C to 1 Co; H to 2 Co"}}, "at_the_top": {"bonds_to_the_slab_Å": {"O1–Al(s)": [1.89], "C2–Co(s)": [1.91], "C2–Al(s)": [2.41], "H4–Co(s)": [1.75]}, "own_bonds_Å": {"O1–C2": 1.31, "C2–O3": 1.27}, "bader_charge_e": -1.03, "bader_charges_e": {"O1": -1.27, "C2": 1.16, "O3": -1.05, "H4": 0.13}, "work_function_eV": {"clean": 5.0, "with_it": 5.67}, "d_band_centre_of_the_bonded_atoms_when_clean_eV": -0.72, "largest_move_of_a_slab_atom_Å": 0.26, "wavenumbers_cm-1": "1311i 91 114 189 335 379 488 543 730 849 1156 1421", "structure_Å": "O1 0.00 0.00 1.99; C2 1.20 0.32 1.59; O3 2.04 0.90 2.36; H4 2.90 1.40 1.32; Al(s) -0.76 -0.06 0.26; Co(s) 1.75 -0.06 -0.19; Co(s) 3.38 2.24 -0.15"}}, "run_times": ["a search for a fragment's poses with the learned potential PET-MAD (68 atoms): 347 s on 16 vCPUs (AMD EPYC).", "a search for a step's saddles with the learned potential PET-MAD (68 atoms): 806 s on 16 vCPUs (AMD EPYC).", "rev-vdW-DF2 search for a saddle and its ends in our DFT code, with the learned potential PET-MAD choosing the steps, 2 runs (68 atoms): 684 to 699 s each on 16 vCPUs (AMD EPYC).", "rev-vdW-DF2 relaxation of a slab in our DFT code (64 atoms): 17 s on 16 vCPUs (AMD EPYC).", "rev-vdW-DF2 single point on a slab in our DFT code, with a search for lower electronic states, 3 runs (64 to 68 atoms): 11 to 361 s each on 16 vCPUs (AMD EPYC).", "r²SCAN+rVV10 single point on a slab in our DFT code, with a search for lower electronic states, 2 runs (64 to 68 atoms): 62 to 154 s each on 16 vCPUs (AMD EPYC).", "optB88-vdW single point on a slab in our DFT code, with a search for lower electronic states, 2 runs (64 to 68 atoms): 23 to 37 s each on 16 vCPUs (AMD EPYC).", "RPBE single point on a slab in our DFT code, with a search for lower electronic states, 2 runs (64 to 68 atoms): 15 to 36 s each on 16 vCPUs (AMD EPYC).", "searches for saddles and their ends with a learned potential, and not DFT (68 atoms): 17 s on one shared H100.", "rev-vdW-DF2 force constants of an adsorbate by finite differences in our DFT code (68 atoms): 363 s on 16 vCPUs (AMD EPYC)."]}